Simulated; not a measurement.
{"property": "segregation of a dopant, solute or vacancy to a planar fault", "host": "Au", "host_structure": "fcc", "fault": "intrinsic stacking fault on (1 1 1)", "guest": "Be on a site of Au", "series": ["Guests on sites of Au at the intrinsic stacking fault on (1 1 1) in fcc Au"], "definition": "A segregation energy is that of the cell with the guest at a site, less that with it at the reference, 13.1 Å from the fault's middle. A negative one means that the fault binds the guest.", "method": "r²SCAN in VASP 6.6.1, with plane waves and PAW, in a fixed periodic cell of 132 sites, in which the faults lie 26 Å apart and the guest 10.1 Å from its images. The learned potential PET-MAD, which knows no charge, relaxed 15 starts, with the guest or its neighbours pushed off each site. r²SCAN relaxed every atom, from each ideal site and from a form off it, with no shake to break a start's symmetry. It took the PAW files Au and Be, and our own optimiser moved the atoms. Any Bader charges are critic2's, on VASP's grid, and any moments are within the PAW spheres. The plane waves had a cutoff of 350 eV, with Gaussian smearing of 0.2 eV, and energies are taken to zero width. It was relaxed on 4×4×1 k-points, and its energy is on 6×6×2. Each final structure was run with and without spin, on the coarser mesh, and the lower state kept. PBEsol and RPBE repeated the main sites as single points on r²SCAN's structures, at 350 and 350 eV. The structures were scaled by 0.989 for PBEsol and 1.017 for RPBE, which brings the pure host to that functional's own volume. There is no spin–orbit coupling, and no vibration or temperature. Neighbours are listed out to 3.56 Å, or to 1.22 times the nearest one's distance if that is more. The clean fault's and the perfect crystal's values are from smaller cells, with their own meshes and cutoffs.", "known_errors": "No segregation energy has been checked directly. The changes that they imply in an intrinsic fault's energy missed their check against four measured alloys of Cu and Ag, with 5 to 10% of solute: all fell, as measured, but the median error was 75% (8 mJ/m²), and the three of Cu fell too far. Wider or longer cells, or denser k-meshes, moved the energies of ten substitutional solutes in nonmagnetic elemental metals by 0.005 eV (5%) on average, and at most by 0.02. Larger cells weren't tried in compounds. A search with three times the starts and no symmetry changed one of 13 cases drawn at random, none of them an interstitial, by over 0.01 eV. That was Ni in TiN, by 0.06, which can leave its site in several directions. A metal's expansion is an estimate, corrected by the finer mesh's stress and a guessed stiffness, and can differ by 0.05 Å from its relaxed structure's. Any checks and tests that are quoted were made in another program, our DFT code, on like cells. On six nonmagnetic solutes in metals, the two programs' segregation energies differed on average by 0.005 eV (6%) in r²SCAN, and 0.006 (9%) in PBEsol and RPBE.", "doubts": ["Some of these results are doubtful; see the notes after them."], "segregation_energy_on_the_site_nearest_the_fault's_middle_eV": {"r2SCAN": 0.003, "PBEsol": 0.023, "RPBE": 0.001}, "agreement": "A method is within 0.01 of zero, so the sign is unsure. They span 0.022, or 244% of their mean size.", "lowest_site_near_the_fault": {"height_ang": -3.59, "segregation_energy_eV": {"r2SCAN": -0.009, "PBEsol": -0.013, "RPBE": -0.006}}, "sites": [{"height_ang": -1.2, "segregation_energy_eV": {"r2SCAN": 0.003, "PBEsol": 0.023, "RPBE": 0.001}, "r2SCAN": {"without_the_guest": {"stacking": "hexagonal", "neighbours_ang": "6 Au at 2.918, 3 Au at 2.926, 3 Au at 2.936"}, "neighbours_ang": "1 Au at 2.386, 1 Au at 2.432, 1 Au at 2.438, 1 Au at 2.499, 1 Au at 2.617, 1 Au at 2.638, 1 Au at 3.121, 1 Au at 3.171, 1 Au at 3.360, 1 Au at 3.392, 1 Au at 3.454, 1 Au at 3.522", "move_off_the_site_ang": 0.78, "bader_charge_e": 1.5, "segregation_on_the_coarser_mesh_eV": -0.013}}, {"height_ang": -3.59, "segregation_energy_eV": {"r2SCAN": -0.009, "PBEsol": -0.013, "RPBE": -0.006}, "r2SCAN": {"without_the_guest": {"stacking": "cubic", "neighbours_ang": "9 Au at 2.918, 3 Au at 2.926"}, "neighbours_ang": "2 Au at 2.408, 2 Au at 2.442, 1 Au at 2.723, 2 Au at 2.879, 1 Au at 3.030, 1 Au at 3.419, 2 Au at 3.464, 2 Au at 3.519", "move_off_the_site_ang": 0.78, "bader_charge_e": 1.5, "segregation_on_the_coarser_mesh_eV": -0.02}}, {"height_ang": -5.98, "segregation_energy_eV": {"r2SCAN": 0.004}, "r2SCAN": {"without_the_guest": {"stacking": "cubic", "neighbours_ang": "12 Au at 2.918"}, "neighbours_ang": "2 Au at 2.433, 2 Au at 2.441, 1 Au at 2.827, 2 Au at 2.859, 1 Au at 2.868, 1 Au at 3.459, 2 Au at 3.467, 2 Au at 3.476", "move_off_the_site_ang": 0.74, "bader_charge_e": 1.5, "segregation_on_the_coarser_mesh_eV": -0.004}}, {"height_ang": -10.74, "segregation_energy_eV": {"r2SCAN": 0.002}, "r2SCAN": {"without_the_guest": {"stacking": "cubic", "neighbours_ang": "12 Au at 2.918"}, "neighbours_ang": "2 Au at 2.429, 2 Au at 2.441, 1 Au at 2.791, 2 Au at 2.864, 1 Au at 2.912, 1 Au at 3.452, 2 Au at 3.464, 2 Au at 3.485", "move_off_the_site_ang": 0.75, "bader_charge_e": 1.5, "segregation_on_the_coarser_mesh_eV": -0.002}}, {"height_ang": -13.13, "role": "the reference", "stands_at_eV": 0.0, "r2SCAN": {"without_the_guest": {"stacking": "cubic", "neighbours_ang": "12 Au at 2.918"}, "neighbours_ang": "1 Au at 2.413, 1 Au at 2.435, 1 Au at 2.443, 1 Au at 2.461, 1 Au at 2.718, 1 Au at 2.789, 1 Au at 2.924, 1 Au at 2.975, 1 Au at 3.433, 1 Au at 3.456, 1 Au at 3.466, 1 Au at 3.482, 1 Au at 3.519", "move_off_the_site_ang": 0.75, "bader_charge_e": 1.5}}], "change_in_the_fault's_energy_for_each_percent_of_those_sites_mJ_per_m2": {"about": "It's an estimate for dilute guests spread at random, with no segregation. One part sums the energies on the 6 atomic planes of Au nearest the fault, and is uncertain by about 0.7, from the reference alone. The other is from the fault's own stress, as each per cent changes the lattice by −0.072%, taken as alike along all axes.", "r2SCAN": -1.2, "its_parts": {"from_the_sites": -0.1, "from_the_lattice": -1.2}}, "relaxation_volume_at_the_reference_from_the_cell's_pressure_r2SCAN_ang3": -3.8, "clean_fault_r2SCAN": {"energy_mJ_per_m2": 30.9, "expansion_along_the_normal_ang": 0.04, "volume_for_each_site_ang3": 17.6}, "perfect_crystal_r2SCAN": {"space_group": "Fm-3m (225)", "unstrained_cell_to_which_the_indices_refer": {"a_ang": 4.127, "b_ang": 4.127, "c_ang": 4.127, "alpha": 90.0, "beta": 90.0, "gamma": 90.0}, "bulk_modulus_at_fixed_shape_and_sites_GPa": 155}, "structures_r2SCAN": {"about": "The atoms are those nearest the guest, in Å from it, with z along the fault's normal.", "cell_ang": [[8.754, -5.054, 0.0], [0.0, 10.108, 0.0], [0.0, 0.0, 26.255]], "at_a_height_of_-1.2_ang": ["Be 0.000 0.000 0.000", "Au 1.012 0.991 1.920", "Au 2.365 0.114 -0.556", "Au -0.505 -1.550 1.813", "Au 0.840 -2.280 -0.580", "Au 0.759 2.447 -0.534", "Au -1.847 0.920 1.644", "Au -2.003 -2.326 -0.565", "Au 0.859 0.921 -2.911", "Au -0.582 -1.537 -2.930", "Au -2.051 2.634 -0.599", "Au 2.443 -1.576 1.866", "Au -3.471 0.120 -0.585", "Au -2.013 0.946 -2.916", "Au -0.510 3.515 1.842", "Au 2.358 -1.573 -2.960", "Au -3.432 -1.547 1.836", "Au -0.520 0.127 4.232", "Au 3.897 0.970 1.854", "Au 3.801 -2.413 -0.567", "Au 0.953 -4.073 1.829", "Au -0.559 3.479 -2.938", "Au 2.410 3.521 1.836", "Au 3.793 2.647 -0.555", "Au -3.489 -1.566 -2.947", "Au 2.422 0.124 4.269", "Au 3.819 0.963 -2.951", "Au 0.945 -2.397 4.235", "Au 2.334 3.462 -2.919", "Au 0.898 -4.091 -2.936"], "at_the_reference": ["Be 0.000 0.000 0.000", "Au 1.426 -1.916 -0.340", "Au -1.503 -1.885 -0.341", "Au 1.394 -0.203 1.996", "Au -1.465 -0.190 1.969", "Au -0.041 -0.897 -2.565", "Au 2.687 0.648 -0.376", "Au -2.824 0.656 -0.377", "Au -0.040 2.280 1.911", "Au 1.391 1.539 -2.735", "Au -0.043 -2.777 2.057", "Au -1.488 1.535 -2.728", "Au 1.387 3.171 -0.383", "Au -1.485 3.167 -0.381", "Au 2.875 -1.017 -2.744", "Au -2.967 -1.015 -2.740", "Au 2.876 2.331 2.012", "Au -2.960 2.333 2.012", "Au -0.050 -4.417 -0.359", "Au 2.885 -2.749 2.028", "Au -2.964 -2.741 2.022", "Au -0.042 -1.049 4.403", "Au 1.410 -3.531 -2.733", "Au -1.503 -3.523 -2.726", "Au 4.343 -1.878 -0.363", "Au 4.306 -0.202 2.001", "Au 1.411 1.483 4.382", "Au -1.490 1.480 4.376", "Au -0.049 4.056 -2.754", "Au 1.399 -0.171 -5.089"]}, "notes_on_the_results": {"doubts": ["The guest lies 0.75 Å off its site at the reference, and not every direction was tried at each site. "]}, "run_times": ["r²SCAN relaxation of the perfect crystal, in VASP (1 atoms): 424 s on 16 vCPUs (AMD EPYC).", "r²SCAN relaxation of a fault, with single points of it and of the perfect crystal, in VASP (11 atoms): 1,993 s on 32 vCPUs (AMD EPYC).", "a search of a guest's sites and forms on the learned potential PET-MAD (132 atoms): 87 s on 16 vCPUs (AMD EPYC).", "r²SCAN runs of the wide cell without a guest, in VASP, 2 runs (132 atoms): 4,364 to 7,513 s each on 32 vCPUs (AMD EPYC).", "r²SCAN relaxation and single point of a guest at one site, in VASP, 10 runs (132 atoms): 5,849 to 32,303 s each on 32 vCPUs (AMD EPYC, Intel Xeon).", "PBEsol search for the perfect crystal's volume, in VASP (1 atoms): 59 s on 16 vCPUs (Intel Xeon).", "PBEsol single points on r²SCAN's structures, in VASP, 3 runs (132 atoms): 8,016 to 11,747 s each on 32 vCPUs (AMD EPYC).", "RPBE search for the perfect crystal's volume, in VASP (1 atoms): 77 s on 16 vCPUs (Intel Xeon).", "RPBE single points on r²SCAN's structures, in VASP, 3 runs (132 atoms): 7,024 to 13,543 s each on 32 vCPUs (AMD EPYC)."]}